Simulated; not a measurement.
{"formula": "Tl3Cr2PuSe6", "space_group": "C2/m", "property": "band gap", "method": {"name": "HSE06, without phonons or spin–orbit coupling", "program": "dft"}, "notes": ["HSE06 exaggerates a metal's splitting of the spins, and can make a half-metal of one that really has no such gap, or no moments.", "The calculation keeps the crystal's symmetry, so it could miss a gap that needs orbitals or charges to order, or atoms to pair.", "The remaining notes are on the crystal's structure and ground state.", "A partly filled 5f shell has several states in r²SCAN, and a calculation can end in one that is up to 0.1 eV per atom above the lowest, with another gap and another ranking of the magnetic orders.", "r²SCAN puts the filled 5f levels of plutonium too high and the empty ones too low, which can close a gap, and then makes its magnetic order unreliable.", "Without a U, r²SCAN+rVV10 can turn an insulating sulfide or selenide with moments into a metal, as r²SCAN did GaV₄S₈ in our tests, though most such metals had no gap in HSE06 either.", "r²SCAN+rVV10 can give a metal moments that are too large, or that the real one lacks, and can choose the wrong order."], "caution": "Some of these results are doubtful; see the notes after them.", "values": {"band_gap_eV": 0.0, "gap_of_one_spin_eV": 1.0}, "structure": {"cell": {"a": 6.792, "b": 11.563, "c": 7.969, "beta": 106.14}, "sites": [["Tl", "2a", 0, 0, 0], ["Tl", "4g", 0, 0.3465, 0], ["Cr", "4h", 0, 0.1677, 0.5], ["Pu", "2d", 0, 0.5, 0.5], ["Se", "4i", 0.1957, 0, 0.6826], ["Se", "8j", 0.2499, 0.3176, 0.6965]], "relaxed_in": "r²SCAN+rVV10", "starting_structure": "a calculated one from the Alexandria database"}, "ground_state": {"method": "r²SCAN+rVV10", "program": "dft", "energy_above_hull_meV_per_atom": 36, "band_gap_eV": 0.0, "band_gap_with_spin_orbit_eV": 0.0, "magnetic_order": "ferromagnetic"}, "notes_on_the_results": {"notes": ["The valence and conduction bands overlap, by at least 0.09 eV.", "It is a half-metal in HSE06: the minority spin has a gap of 1.00 eV, with the Fermi level about 0.1 eV above the gap's lower edge.", "In r²SCAN+rVV10 it is a half-metal too.", "The remaining notes are on the crystal's structure and ground state.", "The ground state's moments on plutonium are the spins alone, without the orbital moments that spin–orbit coupling brings. The real moments on plutonium, and their order, may be quite different, or they may vanish.", "Spin–orbit coupling takes the ground state's density of states at the Fermi level from 0.08 to 0.36 per eV per atom."], "on_the_method": {"known_error": "In our tests HSE06 and r²SCAN disagreed on which magnets are half-metals, as on Co₂MnSi and Co₂FeSi, and we have no test of one spin's gap against measurement."}}, "run_times": {"this_property": ["HSE06 single point with band energies, 4 runs (12 atoms, 48 k-points, bands at 6 k-points, spin-polarised): 8.5 to 25 min each on 16 vCPUs (Intel Xeon), summing to 57 min.", "PBEsol+U single point, 7 runs (12 atoms, 12 k-points, spin-polarised): 23 s to 1.7 min each on 4 vCPUs (Intel Xeon), summing to 7.0 min.", "PBEsol+U search for the lowest filling of the orbitals (12 atoms, 12 k-points, spin-polarised, light settings): 3.1 min on 4 vCPUs (Intel Xeon).", "HSE06 single point with band energies, with its SCF unconverged (12 atoms, 48 k-points, bands at 6 k-points, spin-polarised): 2.7 min on 16 vCPUs (Intel Xeon).", "Together these used 17 vCPU-hours."]}}